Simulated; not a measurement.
{"formula": "NbO2F", "space_group": "Cc", "property": "spin–orbit splittings at the band edges", "method": {"name": "r²SCAN with spin–orbit coupling", "program": "dft", "known_error": "In our tests on 11 semiconductors with no atom heavier than tellurium, r²SCAN's split-off energies were typically 5% under the measured ones (in Carrier and Wei, arXiv:cond-mat/0403409), while its gaps are usually too narrow, and its spin splittings have had only one test against measurement (Sakano et al., arXiv:1205.3005)."}, "notes": ["The bands, and so the gap, were made self-consistent with spin–orbit coupling, with no atom moved.", "Coordinates of k are in the reciprocal axes of the conventional cell.", "The remaining notes are on the crystal's structure and ground state.", "The gap in r²SCAN is typically 20 to 30% too narrow, by our tests."], "structure": {"cell": {"a": 9.389, "b": 5.545, "c": 5.595, "beta": 125.55}, "sites": [["Nb", "4a", 0, 0.2183, 0], ["O", "4a", 0.0391, 0.0274, 0.7668], ["O", "4a", 0.2614, 0.3016, 0.2713], ["F", "4a", 0.4859, 0.0246, 0.7671]], "relaxed_in": "r²SCAN", "starting_structure": "a calculated one from the Materials Project"}, "values": {"r²SCAN_gap_without_the_coupling_eV": 2.78, "r²SCAN_gap_with_the_coupling_eV": 2.77, "valence_top_at": "near k = (0.03, 0.07, 0)", "conduction_bottom_at": "Γ", "valence_spin_splitting_meV": 7, "valence_spin_splitting_coefficient_α_eV_Å": 0.06, "conduction_spin_splitting_meV": 0, "conduction_spin_splitting_coefficient_α_eV_Å": 0.13}, "measured": ["Measured on NbO2F (alloy, Pm-3m): band gap 3.1 eV (diffuse reflectance).", "Measured on NbO2F (alloy, Pm-3m): band gap 3.29 eV (UV-vis diffuse reflectance).", "Measured on NbO2F (ReO3 type, Pm-3m): optical gap 3.1 eV (diffuse reflectance)."], "ground_state": {"method": "r²SCAN", "program": "dft", "energy_above_hull_meV_per_atom": 37, "magnetic_order": "none"}, "notes_on_the_results": {"notes": ["Without the coupling, neither edge is a threefold level that lies clear of the other bands, so no split-off energy is given.", "Spins at the valence edge: the band's two branches lie 7.0 meV apart. The edge lies 0.083 Å⁻¹ from Γ, where time reversal makes them meet, and 2.9 meV higher than the band there. Near Γ they part by 2αk, with a linear coefficient α of 0.06 eV Å along [0 1 0] and next to nothing across it. The spins keep mostly to one axis, roughly along [2 0 3]. Their component along it makes up 97% of their squared length, with each direction of k weighted by its splitting squared. Rashba's pattern makes up 44% of the spins' squared length, with the same weights.", "Spins at the conduction edge: the band's two branches lie within 1 meV of each other. Near Γ they part by 2αk, with a linear coefficient α of 0.13 eV Å along [0 0 1] and next to nothing across it. The spins keep mostly to one axis, along [0 1 0]. Their component along it makes up 100% of their squared length, with each direction of k weighted by its splitting squared. Rashba's pattern makes up 45% of the spins' squared length, with the same weights.", "The remaining notes are on the crystal's structure and ground state.", "The crystal lies 37 meV per atom above another structure of this formula, one from our own calculations in space group P3_121."]}, "run_times": {"this_property": ["r²SCAN+SOC single point with band energies (8 atoms, 72 k-points, with a search for the band edges over many further k-points): 16 s on 16 vCPUs (AMD EPYC)."]}}